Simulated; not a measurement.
{"formula": "CoCO3", "space_group": "R-3c", "property": "a structure, formation energy and energy above competing phases from up to four learned potentials", "method": {"name": "a look by learned potentials, starting from the crystal as relaxed in r²SCAN+U (U = 2.3 eV on Co)", "program": "UPET 0.3.1; MACE 0.3.16; ASE 3.30", "run_in": "the learned potential PET-OMATPES", "as_run": ["Learned potentials relaxed the crystal again, with its symmetry kept, so the structure and all values here come from their relaxations and not from DFT's. They give no moments and no gap. This is PET-OMATPES's structure."], "in_general": "Up to four learned potentials, and not DFT, relax the crystal, its elements and its likeliest competing phases: PET-MAD 1.6 and PET-OMATPES, which learned r²SCAN, and PET-OMat and MACE-MPA-0, which learned PBE. The first that suits it gives the values. None has dispersion or tells magnetic orders apart. For nine in ten dense, nonmagnetic crystals, volume was within 1% of r²SCAN's, and energy above competing phases within 25 meV per atom. ASE relaxes each structure, and our own scripts compare their energies. A gas is taken as a solid, with a fixed correction to r²SCAN's gas in the potentials that learned that functional."}, "notes": ["potential | learned from | space group | volume (Å³ per atom) | formation energy (eV per atom) | height above the lowest mixture (meV per atom)", "PET-OMATPES learned plain r²SCAN, with no Hubbard U and no fitted references, so its energies aren't on the scale of a ground state in r²SCAN+U.", "Fixed settings of the potentials' relaxations of a crystal and its competing phases, unless a run says otherwise: BFGS moves the atoms and the cell together, in steps of up to 0.15 Å, until the forces are under 0.003 eV/Å or ten energies in a row lie within 0.04 meV per atom. It stops after 300 steps, or fewer in a cell of over 20 atoms, and has then settled only if its energy moved by under 2 meV per atom in the last fifth of those steps."], "structure": {"cell": {"a": 4.673, "c": 14.861}, "sites": [["Co", "6b", 0, 0, 0], ["C", "6a", 0, 0, 0.25], ["O", "18e", 0.275, 0, 0.25]], "relaxed_in": "r²SCAN+U (U = 2.3 eV on Co)", "starting_structure": "a measured one from the Crystallography Open Database"}, "values": {"volume_in_a_learned_potential_at_its_own_relaxed_structure_in_Å³_per_atom": 9.26, "formation_energy_in_a_learned_potential_at_its_own_relaxed_structures_in_eV_per_atom": -1.339, "energy_above_competing_phases_in_a_learned_potential_at_its_own_relaxed_structures_in_meV_per_atom": -82}, "notes_on_the_results": {"notes": ["Learned potentials relaxed the crystal again, with its symmetry kept, so the structure and all values here come from their relaxations and not from DFT's. They give no moments and no gap. This is PET-OMATPES's structure.", "Relaxed CoCO₃: space group R-3c, 10 atoms in the primitive cell, 9.26 Å³ per atom, 4.26 g/cm³", "{\"group\": \"R-3c\", \"cell\": {\"a\": 4.646, \"c\": 14.869}, \"sites\": [[\"Co\", \"6b\", 0, 0, 0], [\"C\", \"6a\", 0, 0, 0.25], [\"O\", \"18e\", 0.2778, 0, 0.25]]}", "Neighbours: Co has 6 O at 2.10 Å [CoO₆ octahedron]. C has 3 O at 1.29 Å. O has 1 C at 1.29 Å and 2 Co at 2.10 Å. The shortest Co–Co distance is 3.65 Å.", "PET-OMATPES | r²SCAN | R-3c | 9.26 | −1.339 | −82", "PET-OMat | PBE | R-3c | 9.68 | not given | not given", "MACE-MPA-0 | PBE | R-3c | 9.81 | not given | not given", "Each potential's energies are on its own scale. It relaxed the elements too, and the listed phases that were likeliest to compete: 5 compounds of other formulas. In PET-OMATPES the energy above these competing phases is −82 meV per atom, which is the height above the mixture.", "PET-MAD is left out, since it learned from calculations without spin. PET-OMat and MACE-MPA-0 learned the oxides and fluorides of Co with a Hubbard U and the metal without, so those energies can't be compared. Given the above, the following numbers count as no result, and can be far off. PET-MAD gave a volume of 8.51 Å³ per atom, a formation energy of −1.213 eV per atom and a height of 92 meV per atom above the lowest mixture. PET-OMat gave a formation energy of −0.920 eV per atom and a height of −34 meV per atom above the lowest mixture. MACE-MPA-0 gave a formation energy of −0.823 eV per atom and a height of −44 meV per atom above the lowest mixture.", "In PET-OMATPES and PET-MAD, the lowest mixture is 50% CO₂ (from Alexandria, space group Pa-3), 47% Co₃O₄ (from the Materials Project, space group Fd-3m) and 3% elemental C (space group P6_3/mmc), by atoms. In PET-OMat and MACE-MPA-0, it is 60% CO₂ (from Alexandria, space group Pa-3), 35% Co₃O₄ (from the Materials Project, space group Fd-3m) and 5% elemental Co (space group P6_3/mmc), by atoms.", "Relaxing the crystal took 12 steps in PET-OMATPES (from PET-OMat's result), 13 steps in PET-OMat and 13 steps in MACE-MPA-0."]}, "run_times": {"this_calculation": ["The learned potentials MACE-MPA-0, PET-MAD, PET-OMat and PET-OMATPES, relaxation in each, 11 runs: from 15 s (2 atoms) to 48 s (8 atoms) on 4 vCPUs, summing to 4.9 min."]}}